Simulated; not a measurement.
{"formula": "TiNbB3", "space_group": "Cmcm", "property": "plasma frequency and Fermi velocity", "method": {"name": "r²SCAN", "program": "The DFT code and BoltzTraP2 26.3.1", "known_error": "In our tests on 28 metals, its plasma frequencies missed the measured ones by 13% in the median and were mostly too high, most of all in the magnets Fe and FeSn, at 1.7 and 2.6 times the measured."}, "notes": ["BoltzTraP2 interpolated the bands from 927 irreducible k-points. The sums over the Fermi surface are at 300 K, without spin–orbit coupling. The plasma frequency is Drude's, unscreened. All electrons are taken to have one mean free path λ, which isn't calculated. Correlations that make electrons heavier are left out."], "structure": {"cell": {"a": 3.264, "b": 19.256, "c": 3.085}, "sites": [["Ti", "4c", 0, 0.0678, 0.25], ["Nb", "4c", 0, 0.7975, 0.25], ["B", "4c", 0, 0.387, 0.25], ["B", "4c", 0, 0.4774, 0.25], ["B", "4c", 0, 0.6616, 0.25]], "relaxed_in": "r²SCAN", "starting_structure": "a calculated one, made by putting other elements into a structure from the Materials Project or the Crystallography Open Database and relaxing it with the learned potential PET-OMat"}, "values": {"plasma_frequency_eV": 3.94, "rms_fermi_velocity_1e5_m_per_s": 6.3, "resistivity_times_mean_free_path_1e-16_ohm_m2": 21.3, "lowest_plasma_frequency_eV": 3.66, "highest_plasma_frequency_eV": 4.26, "resistivity_times_mean_free_path_along_best_axis_1e-16_ohm_m2": 18.5, "resistivity_times_mean_free_path_along_worst_axis_1e-16_ohm_m2": 25.0}, "ground_state": {"method": "r²SCAN", "program": "dft", "energy_above_hull_meV_per_atom": 19, "magnetic_order": "none"}, "notes_on_the_results": {"notes": ["The plasma frequency is 4.26 eV along c, 3.86 along a and 3.66 along b, with a root mean square of 3.94. On their own k-mesh, these sums have 0.14 states per eV and atom at the Fermi level.", "The resistivity times λ is 18.5 × 10⁻¹⁶ Ω m² along c, 21.4 along a and 25.0 along b, with a harmonic mean of 21.3."]}, "run_times": {"this_property": ["r²SCAN single point with band energies, 5 runs (10 atoms, 528 k-points): from 6 s (bands at 320 k-points) to 11 s (bands at 927 k-points) on 16 vCPUs, summing to 39 s.", "BoltzTraP2, band interpolation and Boltzmann transport, 3 runs (10 atoms, 4 bands): from 6 s (144 irreducible k-points) to 9 s (927 irreducible k-points) on 4 vCPUs (Intel Xeon), summing to 22 s.", "Together these used 12 vCPU-minutes."]}}